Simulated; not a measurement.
{"formula": "Na2YScO4", "space_group": "P2/m", "property": "band gap", "method": {"name": "HSE06, without phonons or spin–orbit coupling, but for the values that name the coupling", "program": "dft", "known_error": "In our tests on crystals other than halides to which it gave 4 to 6 eV, HSE06 missed 14 measured band gaps by 0.4 eV on average, nearly always too narrow, and 28 edges of absorption by as much, either way."}, "notes": ["Coordinates of k are in the reciprocal axes of the conventional cell."], "values": {"band_gap_eV": 5.82, "gap_type": "indirect", "valence_top_at": "Γ", "conduction_bottom_at": "zone-boundary point k = (0.5, 0.5, −0.5)", "least_direct_gap_eV": 5.87, "least_direct_gap_at": "Γ", "band_gap_with_spin_orbit_eV": 5.81}, "structure": {"cell": {"a": 5.686, "b": 3.283, "c": 5.769, "beta": 109.2}, "sites": [["Na", "1a", 0, 0, 0], ["Na", "1e", 0.5, 0.5, 0], ["Y", "1f", 0, 0.5, 0.5], ["Sc", "1g", 0.5, 0, 0.5], ["O", "2m", 0.2513, 0, 0.7101], ["O", "2n", 0.2762, 0.5, 0.293]], "relaxed_in": "r²SCAN", "starting_structure": "a calculated one from the Alexandria database"}, "ground_state": {"method": "r²SCAN", "program": "dft", "energy_above_hull_meV_per_atom": 30, "band_gap_eV": 4.63, "magnetic_order": "none"}, "notes_on_the_results": {"notes": ["The gap with spin–orbit coupling is HSE06's, less the 0.01 eV that the coupling takes from the gap in r²SCAN on this structure."]}, "run_times": {"this_property": ["HSE06 single point with band energies (8 atoms, 54 k-points, bands at 8 k-points): 9 s on 16 vCPUs (Intel Xeon).", "r²SCAN+SOC single point with band energies (8 atoms, 96 k-points, with a search for the band edges over many further k-points): 10 s on 16 vCPUs (Intel Xeon).", "Together these used 5.1 vCPU-minutes.", "Of these, the runs added for a study of the band edges with spin–orbit coupling (methods run: r²SCAN+SOC) used 2.7 vCPU-minutes.", "A calculation may also rest on runs that weren't added for it."]}}